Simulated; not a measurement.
{"formula": "Ba3RhCu", "space_group": "P2_1/m", "property": "plasma frequency and Fermi velocity", "method": {"name": "r²SCAN", "program": "The DFT code and BoltzTraP2 26.3.1", "known_error": "In our tests on 28 metals, its plasma frequencies missed the measured ones by 13% in the median and were mostly too high, most of all in the magnets Fe and FeSn, at 1.7 and 2.6 times the measured."}, "notes": ["BoltzTraP2 interpolated the bands from 3168 irreducible k-points. The sums over the Fermi surface are at 300 K, without spin–orbit coupling. The plasma frequency is Drude's, unscreened. All electrons are taken to have one mean free path λ, which isn't calculated. Correlations that make electrons heavier are left out."], "structure": {"cell": {"a": 7.528, "b": 4.339, "c": 11.595, "beta": 102.65}, "sites": [["Ba", "2e", 0.2217, 0.25, 0.0756], ["Ba", "2e", 0.2553, 0.25, 0.4278], ["Ba", "2e", 0.7748, 0.25, 0.2425], ["Rh", "2e", 0.906, 0.25, 0.7801], ["Cu", "2e", 0.5654, 0.25, 0.7158]], "relaxed_in": "r²SCAN", "starting_structure": "a calculated one from the Alexandria database"}, "values": {"plasma_frequency_eV": 1.68, "rms_fermi_velocity_1e5_m_per_s": 3.08, "resistivity_times_mean_free_path_1e-16_ohm_m2": 64.4, "lowest_plasma_frequency_eV": 1.29, "highest_plasma_frequency_eV": 2.14, "resistivity_times_mean_free_path_along_best_axis_1e-16_ohm_m2": 45.3, "resistivity_times_mean_free_path_along_worst_axis_1e-16_ohm_m2": 92.8}, "ground_state": {"method": "r²SCAN", "program": "dft", "energy_above_hull_meV_per_atom": 69, "magnetic_order": "none"}, "notes_on_the_results": {"notes": ["The plasma frequency is 2.14 eV at 3° from the normal to the bc plane, 1.49 along b and 1.29 at 3° from c, with a root mean square of 1.68. On their own k-mesh, these sums have 0.42 states per eV and atom at the Fermi level.", "The resistivity times λ is 45.3 × 10⁻¹⁶ Ω m² normal to the bc plane, 72.7 along b and 92.8 along c, with a harmonic mean of 64.4."]}, "run_times": {"this_property": ["r²SCAN single point with band energies, 11 runs (10 atoms, 140 k-points): from 15 s (bands at 168 k-points) to 62 s (bands at 1,168 k-points) on 16 vCPUs (AMD EPYC), summing to 6.1 min.", "BoltzTraP2, band interpolation and Boltzmann transport, 4 runs (10 atoms): from 2 s (8 bands, 59 irreducible k-points) to 7 s (8 bands, 1,168 irreducible k-points) on 4 vCPUs (AMD EPYC), summing to 16 s.", "BoltzTraP2, band interpolation and Boltzmann transport (10 atoms, 8 bands, 3,168 irreducible k-points): 37 s on 32 vCPUs (AMD EPYC).", "Together these used 2.0 vCPU-hours."]}}